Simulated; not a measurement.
{"material": "Mg(0001) on YF₃(010) (β-YF₃ structure)", "family": "metal films on oxides and halides", "design": {"metal": "Mg(0001)", "substrate": "YF3(010)"}, "interface": "Mg(0001) on YF₃(010) (β-YF₃ structure)", "metal_structure": "hcp", "model": "A clean film on a clean face, at 0 K. It is strained to a common cell with at least six of its atoms to a layer, and never to a smaller one or a multiple of that, even where the two lattices match, so it usually meets the face at many different sites. The work of adhesion is the work to part them, or twice the metal's surface energy if that is less. The contact angle follows from it by the Young–Dupré equation.", "method": "r²SCAN+rVV10 with PAW at 450 eV, in the DFT code. The learned potential PET-MAD searched for the face's reconstruction and the film's placing, and DFT relaxed the lowest that it found, with the ceramic's lower half held and the film's outer layers rigid. There is no dipole correction. Each material's crystal and surface energy, and an insulator's band edges, were calculated once beforehand, and aren't among this design's timed runs.", "check_against_measurements": {"summary": "The work of adhesion was compared with published wetting, mostly read at second hand (Harding 1970, Ogino 1973, Li 1992, Gladkikh 2015, and others). Nearly all is of liquid drops, whose works were divided by 0.78, the median ratio of the liquids' measured tensions to the calculated surface energies. On 46 pairs, changes were 0.73 J/m² off, against 0.84 for predicting none, but changes of substrate alone were no better than predicting none, and Fe, Co and Ni on silica came out about 1 J/m² too low. So the least change is supported only for a change of metal. A single contact angle, fitted to all pairs, does better, at 0.60. Pairs that reacted in the laboratory were left out, though some are allowed here, such as Ti on MgO. The angle was not scored, and the height and the barrier are unchecked. Three pairs that were found later, on Y₂O₃ and BaTiO₃, were missed by 0.4 to 0.6 J/m², and leave those figures nearly as they are. Only 16 of the listed crystals were compared, so the rest are unchecked, as are films of Sb, Bi and compounds.", "properties": {"work of adhesion": {"bar": "missed, with an error in a change of 0.73 J/m² where at most 0.45 was allowed, and 73% of signs right where 80% were needed", "least_change_taken_as_resolved": "0.8 J/m²"}}, "failed": {"a work of adhesion's change between two substrates": "an error in a change of 0.68 J/m², against a bar of 0.45 and 0.60 for predicting no change"}}, "known_limit": "The work to part is the strained film's, while the metal's surface energy is the unstrained one. The contact angle, the cap on the work of adhesion and any interface energy therefore mix the two, and may be biased where the strain changes the film's area by over 5%, as it does in this cell. The size of that bias wasn't calculated.", "work_of_adhesion_J_per_m2": 0.28, "work_to_part_J_per_m2": 0.28, "work_to_part_before_sides_relax_J_per_m2": 0.43, "work_to_part_by_PET_MAD_J_per_m2": 0.3, "contact_angle_degrees": 126, "metal_surface_energy_J_per_m2": 0.66, "ceramic_surface_energy_mean_of_both_faces_J_per_m2": 0.81, "first_layer_above_highest_ceramic_atom_angstrom": 2.21, "first_layer_to_nearest_ceramic_atom": {"Mg–F": {"least_angstrom": 2.15, "mean_angstrom": 2.69}, "Mg–Y": {"least_angstrom": 3.7, "mean_angstrom": 3.92}}, "in_the_top_angstrom_of_a_cell_of_the_bare_face": "2 F", "area_angstrom2": 110.7, "film_principal_strains": [0.051, -0.0005], "angle_as_laid_between_film_shortest_in_plane_bond_and_face_shortest_repeat_degrees": 28.8, "k_mesh": [4, 2, 1], "electron_barrier_with_HSE06_edges_eV": 2.7, "ceramic_HSE06_gap_on_its_mesh_eV": 10.32, "barrier_range_over_the_middle_atoms_eV": 0.14, "barrier_definition": "The bulk's HSE06 conduction edge, lined up on the electrostatic potential at the slab's middle atoms, less the slab's r²SCAN+rVV10 Fermi level. The range is the span of those atoms' line-ups. That span is between single sites of a thin, relaxed slab, and isn't the mean's error. In 173 test designs the innermost atoms alone moved the mean by at most about 0.25 eV.", "bulk_HSE06_and_r2SCAN_edges_seconds_on_16_CPUs": 31, "crystals": ["YF₃ is indexed in Pnma, with a = 6.364 Å, b = 6.838 Å, c = 4.347 Å, as DFT relaxed it. It started from the Crystallography Open Database's entry 4124705, which PET-MAD relaxed first."], "structure_relaxed_by_PET_MAD": {"cell_angstrom": [[0.0, 6.364, 0.0], [-17.387, 0.0, 0.0], [0.0, 0.0, 33.914]], "elements": ["F", "F", "F", "F", "F", "F", "F", "F", "Y", "Y", "Y", "Y", "Y", "Y", "Y", "Y", "F", "F", "F", "F", "F", "F", "F", "F", "F", "F", "F", "F", "F", "F", "F", "F", "F", "F", "F", "F", "F", "F", "F", "F", "Y", "Y", "Y", "Y", "Y", "Y", "Y", "Y", "F", "F", "F", "F", "F", "F", "F", "F", "F", "F", "F", "F", "F", "F", "F", "F", "F", "F", "F", "F", "F", "F", "F", "F", "Y", "Y", "Y", "Y", "Y", "Y", "Y", "Y", "F", "F", "F", "F", "F", "F", "F", "F", "F", "F", "F", "F", "F", "F", "F", "F", "F", "F", "F", "F", "F", "F", "F", "F", "Y", "Y", "Y", "Y", "Y", "Y", "Y", "Y", "F", "F", "F", "F", "F", "F", "F", "F", "F", "F", "F", "F", "F", "F", "F", "F", "Mg", "Mg", "Mg", "Mg", "Mg", "Mg", "Mg", "Mg", "Mg", "Mg", "Mg", "Mg", "Mg", "Mg", "Mg", "Mg", "Mg", "Mg", "Mg", "Mg", "Mg", "Mg", "Mg", "Mg", "Mg", "Mg", "Mg", "Mg", "Mg", "Mg", "Mg", "Mg", "Mg", "Mg", "Mg", "Mg", "Mg", "Mg", "Mg", "Mg", "Mg", "Mg", "Mg", "Mg", "Mg", "Mg", "Mg", "Mg"], "positions_angstrom": [[-9.301, 1.011, 5.5], [-4.954, 1.011, 5.5], [-0.607, 1.011, 5.5], [-13.648, 1.011, 5.5], [-10.264, 4.194, 5.5], [-5.917, 4.194, 5.5], [-1.57, 4.194, 5.5], [-14.611, 4.194, 5.5], [-9.044, 5.563, 6.757], [-4.697, 5.563, 6.757], [-0.35, 5.563, 6.757], [-13.39, 5.563, 6.757], [-10.521, 2.38, 6.757], [-6.174, 2.38, 6.757], [-1.827, 2.38, 6.757], [-14.868, 2.38, 6.757], [-12.589, 3.318, 6.714], [-8.242, 3.318, 6.714], [-3.895, 3.318, 6.714], [-16.935, 3.318, 6.714], [-11.323, 0.136, 6.714], [-6.976, 0.136, 6.714], [-2.629, 0.136, 6.714], [-15.67, 0.136, 6.714], [-10.311, 4.236, 8.074], [-5.964, 4.236, 8.074], [-1.617, 4.236, 8.074], [-14.658, 4.236, 8.074], [-9.253, 1.054, 8.074], [-4.906, 1.054, 8.074], [-0.559, 1.054, 8.074], [-13.6, 1.054, 8.074], [-11.397, 2.139, 8.891], [-7.05, 2.139, 8.891], [-2.703, 2.139, 8.891], [-15.744, 2.139, 8.891], [-12.514, 5.321, 8.892], [-8.167, 5.321, 8.892], [-3.82, 5.321, 8.892], [-16.86, 5.321, 8.892], [-12.759, 0.831, 10.19], [-8.412, 0.831, 10.19], [-4.065, 0.831, 10.19], [-17.106, 0.831, 10.19], [-11.15, 4.013, 10.19], [-6.803, 4.013, 10.19], [-2.457, 4.013, 10.19], [-15.497, 4.013, 10.19], [-9.072, 3.042, 10.198], [-4.725, 3.042, 10.198], [-0.378, 3.042, 10.198], [-13.418, 3.042, 10.198], [-10.491, 6.225, 10.198], [-6.144, 6.225, 10.198], [-1.797, 6.225, 10.198], [-14.838, 6.225, 10.198], [-12.527, 5.308, 11.468], [-8.18, 5.308, 11.468], [-3.833, 5.308, 11.468], [-16.874, 5.308, 11.468], [-11.381, 2.126, 11.468], [-7.034, 2.126, 11.468], [-2.687, 2.126, 11.468], [-15.728, 2.126, 11.468], [-9.191, 1.055, 12.4], [-4.837, 1.036, 12.412], [-0.507, 1.037, 12.397], [-13.542, 1.05, 12.398], [-10.365, 4.229, 12.4], [-6.014, 4.217, 12.399], [-1.684, 4.217, 12.41], [-14.714, 4.235, 12.397], [-8.953, 5.511, 13.605], [-4.603, 5.483, 13.617], [-0.258, 5.49, 13.602], [-13.299, 5.513, 13.616], [-10.612, 2.329, 13.618], [-6.267, 2.307, 13.605], [-1.922, 2.3, 13.616], [-14.959, 2.329, 13.604], [-12.662, 3.313, 13.676], [-8.331, 3.298, 13.686], [-3.981, 3.272, 13.698], [-17.024, 3.285, 13.67], [-11.244, 0.128, 13.672], [-6.885, 0.099, 13.672], [-2.541, 0.088, 13.696], [-15.577, 0.115, 13.684], [-10.356, 4.248, 14.968], [-6.009, 4.191, 14.968], [-1.652, 4.162, 14.992], [-14.682, 4.21, 14.964], [-9.232, 1.024, 14.971], [-4.874, 0.982, 14.994], [-0.516, 1.013, 14.965], [-13.554, 1.072, 14.965], [-11.406, 2.186, 15.869], [-7.051, 2.069, 15.79], [-2.698, 2.065, 15.87], [-15.745, 2.109, 15.823], [-12.505, 5.378, 15.863], [-8.17, 5.29, 15.83], [-3.829, 5.249, 15.868], [-16.87, 5.252, 15.785], [-12.794, 0.925, 17.068], [-8.391, 0.802, 17.075], [-4.073, 0.765, 17.084], [-17.073, 0.76, 17.049], [-11.132, 4.104, 17.065], [-6.844, 3.94, 17.056], [-2.457, 3.947, 17.081], [-15.527, 3.986, 17.065], [-9.138, 2.998, 17.14], [-4.76, 3.027, 17.152], [-0.4, 2.956, 17.271], [-13.443, 3.17, 17.153], [-10.475, 6.348, 17.175], [-6.123, 6.135, 17.271], [-1.766, 6.206, 17.148], [-14.78, 6.18, 17.122], [-12.383, 5.547, 18.516], [-8.32, 5.207, 18.391], [-3.656, 5.262, 18.496], [-16.843, 5.313, 18.322], [-11.556, 2.392, 18.523], [-7.065, 2.122, 18.328], [-2.868, 2.079, 18.494], [-15.585, 2.019, 18.379], [-17.829, 3.374, 20.846], [-17.84, 6.526, 20.877], [-20.72, 5.084, 20.56], [-23.484, 3.382, 20.877], [-20.611, 8.26, 20.558], [-23.487, 6.581, 20.844], [-26.249, 4.967, 20.419], [-29.336, 2.818, 20.537], [-26.351, 8.113, 20.894], [-29.472, 6.012, 20.522], [-32.424, 4.885, 20.89], [-32.441, 8.114, 20.4], [-16.78, 4.935, 23.369], [-16.677, 8.122, 23.271], [-19.689, 6.563, 23.281], [-22.493, 4.94, 23.34], [-19.682, 3.367, 23.264], [-22.507, 8.114, 23.327], [-25.41, 6.437, 23.288], [-28.265, 4.735, 23.09], [-25.391, 3.297, 23.317], [-28.331, 7.93, 23.253], [-31.198, 6.507, 23.21], [-31.17, 3.302, 23.216], [-17.762, 3.316, 25.852], [-17.762, 6.498, 25.852], [-20.66, 4.907, 25.852], [-23.558, 3.316, 25.852], [-20.66, 8.089, 25.852], [-23.558, 6.498, 25.852], [-26.456, 4.907, 25.852], [-29.354, 3.316, 25.852], [-26.456, 8.089, 25.852], [-29.354, 6.498, 25.852], [-32.252, 4.907, 25.852], [-32.252, 8.089, 25.852], [-16.796, 4.907, 28.414], [-16.796, 8.089, 28.414], [-19.694, 6.498, 28.414], [-22.592, 4.907, 28.414], [-19.694, 3.316, 28.414], [-22.592, 8.089, 28.414], [-25.49, 6.498, 28.414], [-28.388, 4.907, 28.414], [-25.49, 3.316, 28.414], [-28.388, 8.089, 28.414], [-31.286, 6.498, 28.414], [-31.286, 3.316, 28.414]]}, "structure_relaxed_by_DFT": {"cell_angstrom": [[0.0, 6.364, 0.0], [-17.387, 0.0, 0.0], [0.0, 0.0, 33.914]], "elements": ["F", "F", "F", "F", "F", "F", "F", "F", "Y", "Y", "Y", "Y", "Y", "Y", "Y", "Y", "F", "F", "F", "F", "F", "F", "F", "F", "F", "F", "F", "F", "F", "F", "F", "F", "F", "F", "F", "F", "F", "F", "F", "F", "Y", "Y", "Y", "Y", "Y", "Y", "Y", "Y", "F", "F", "F", "F", "F", "F", "F", "F", "F", "F", "F", "F", "F", "F", "F", "F", "F", "F", "F", "F", "F", "F", "F", "F", "Y", "Y", "Y", "Y", "Y", "Y", "Y", "Y", "F", "F", "F", "F", "F", "F", "F", "F", "F", "F", "F", "F", "F", "F", "F", "F", "F", "F", "F", "F", "F", "F", "F", "F", "Y", "Y", "Y", "Y", "Y", "Y", "Y", "Y", "F", "F", "F", "F", "F", "F", "F", "F", "F", "F", "F", "F", "F", "F", "F", "F", "Mg", "Mg", "Mg", "Mg", "Mg", "Mg", "Mg", "Mg", "Mg", "Mg", "Mg", "Mg", "Mg", "Mg", "Mg", "Mg", "Mg", "Mg", "Mg", "Mg", "Mg", "Mg", "Mg", "Mg", "Mg", "Mg", "Mg", "Mg", "Mg", "Mg", "Mg", "Mg", "Mg", "Mg", "Mg", "Mg", "Mg", "Mg", "Mg", "Mg", "Mg", "Mg", "Mg", "Mg", "Mg", "Mg", "Mg", "Mg"], "positions_angstrom": [[-9.301, 1.011, 5.5], [-4.954, 1.011, 5.5], [-0.607, 1.011, 5.5], [-13.648, 1.011, 5.5], [-10.264, 4.194, 5.5], [-5.917, 4.194, 5.5], [-1.57, 4.194, 5.5], [-14.611, 4.194, 5.5], [-9.044, 5.563, 6.757], [-4.697, 5.563, 6.757], [-0.35, 5.563, 6.757], [-13.39, 5.563, 6.757], [-10.521, 2.38, 6.757], [-6.174, 2.38, 6.757], [-1.827, 2.38, 6.757], [-14.868, 2.38, 6.757], [-12.589, 3.318, 6.714], [-8.242, 3.318, 6.714], [-3.895, 3.318, 6.714], [-16.935, 3.318, 6.714], [-11.323, 0.136, 6.714], [-6.976, 0.136, 6.714], [-2.629, 0.136, 6.714], [-15.67, 0.136, 6.714], [-10.311, 4.236, 8.074], [-5.964, 4.236, 8.074], [-1.617, 4.236, 8.074], [-14.658, 4.236, 8.074], [-9.253, 1.054, 8.074], [-4.906, 1.054, 8.074], [-0.559, 1.054, 8.074], [-13.6, 1.054, 8.074], [-11.397, 2.139, 8.891], [-7.05, 2.139, 8.891], [-2.703, 2.139, 8.891], [-15.744, 2.139, 8.891], [-12.514, 5.321, 8.892], [-8.167, 5.321, 8.892], [-3.82, 5.321, 8.892], [-16.86, 5.321, 8.892], [-12.759, 0.831, 10.19], [-8.412, 0.831, 10.19], [-4.065, 0.831, 10.19], [-17.106, 0.831, 10.19], [-11.15, 4.013, 10.19], [-6.803, 4.013, 10.19], [-2.457, 4.013, 10.19], [-15.497, 4.013, 10.19], [-9.072, 3.042, 10.198], [-4.725, 3.042, 10.198], [-0.378, 3.042, 10.198], [-13.418, 3.042, 10.198], [-10.491, 6.225, 10.198], [-6.144, 6.225, 10.198], [-1.797, 6.225, 10.198], [-14.838, 6.225, 10.198], [-12.527, 5.308, 11.468], [-8.18, 5.308, 11.468], [-3.833, 5.308, 11.468], [-16.874, 5.308, 11.468], [-11.381, 2.126, 11.468], [-7.034, 2.126, 11.468], [-2.687, 2.126, 11.468], [-15.728, 2.126, 11.468], [-9.204, 1.063, 12.336], [-4.848, 1.048, 12.349], [-0.519, 1.049, 12.337], [-13.552, 1.06, 12.337], [-10.356, 4.242, 12.337], [-6.004, 4.231, 12.338], [-1.674, 4.231, 12.348], [-14.704, 4.246, 12.335], [-8.969, 5.541, 13.604], [-4.622, 5.514, 13.621], [-0.277, 5.521, 13.606], [-13.318, 5.543, 13.622], [-10.592, 2.359, 13.622], [-6.246, 2.338, 13.608], [-1.902, 2.333, 13.62], [-14.94, 2.36, 13.603], [-12.656, 3.34, 13.61], [-8.324, 3.324, 13.613], [-3.973, 3.302, 13.63], [-17.02, 3.311, 13.6], [-11.253, 0.157, 13.609], [-6.89, 0.128, 13.603], [-2.55, 0.12, 13.63], [-15.586, 0.143, 13.612], [-10.355, 4.272, 14.896], [-6.008, 4.222, 14.902], [-1.65, 4.199, 14.923], [-14.686, 4.234, 14.895], [-9.225, 1.049, 14.898], [-4.873, 1.016, 14.924], [-0.516, 1.041, 14.899], [-13.555, 1.09, 14.898], [-11.408, 2.197, 15.787], [-7.061, 2.095, 15.711], [-2.701, 2.092, 15.789], [-15.752, 2.128, 15.742], [-12.502, 5.381, 15.786], [-8.162, 5.307, 15.747], [-3.824, 5.272, 15.79], [-16.849, 5.279, 15.707], [-12.786, 0.927, 17.045], [-8.391, 0.807, 17.054], [-4.075, 0.778, 17.06], [-17.074, 0.776, 17.028], [-11.125, 4.109, 17.039], [-6.839, 3.955, 17.034], [-2.45, 3.961, 17.061], [-15.52, 3.991, 17.048], [-9.132, 3.002, 17.018], [-4.751, 3.032, 17.038], [-0.393, 2.979, 17.126], [-13.438, 3.167, 17.02], [-10.478, 6.354, 17.031], [-6.131, 6.157, 17.129], [-1.772, 6.214, 17.033], [-14.777, 6.185, 17.015], [-12.362, 5.541, 18.41], [-8.339, 5.204, 18.273], [-3.684, 5.275, 18.39], [-16.874, 5.308, 18.212], [-11.554, 2.385, 18.411], [-7.036, 2.118, 18.218], [-2.834, 2.089, 18.386], [-15.576, 2.023, 18.268], [-17.814, 3.363, 20.769], [-17.811, 6.513, 20.788], [-20.706, 5.067, 20.508], [-23.478, 3.356, 20.798], [-20.588, 8.244, 20.499], [-23.479, 6.552, 20.778], [-26.277, 4.926, 20.358], [-29.331, 2.887, 20.485], [-26.418, 8.048, 20.806], [-29.419, 6.089, 20.462], [-32.342, 4.853, 20.807], [-32.385, 8.093, 20.342], [-16.755, 4.932, 23.292], [-16.675, 8.121, 23.217], [-19.673, 6.549, 23.215], [-22.49, 4.926, 23.283], [-19.673, 3.357, 23.222], [-22.504, 8.107, 23.275], [-25.408, 6.432, 23.234], [-28.287, 4.77, 23.072], [-25.408, 3.286, 23.231], [-28.345, 7.956, 23.208], [-31.196, 6.499, 23.163], [-31.169, 3.292, 23.183], [-17.764, 3.308, 25.81], [-17.764, 6.491, 25.81], [-20.661, 4.9, 25.81], [-23.559, 3.308, 25.81], [-20.661, 8.082, 25.81], [-23.559, 6.491, 25.81], [-26.457, 4.9, 25.81], [-29.355, 3.308, 25.81], [-26.457, 8.082, 25.81], [-29.355, 6.491, 25.81], [-32.253, 4.9, 25.81], [-32.253, 8.082, 25.81], [-16.798, 4.9, 28.373], [-16.798, 8.082, 28.373], [-19.695, 6.491, 28.373], [-22.593, 4.9, 28.373], [-19.695, 3.308, 28.373], [-22.593, 8.082, 28.373], [-25.491, 6.491, 28.373], [-28.389, 4.9, 28.373], [-25.491, 3.308, 28.373], [-28.389, 8.082, 28.373], [-31.287, 6.491, 28.373], [-31.287, 3.308, 28.373]]}, "run_times": ["search of a film's placings with PET-MAD (176 atoms): 229 s on 16 vCPUs (AMD EPYC).", "r²SCAN+rVV10 relaxation of a slab, 5 runs (48 to 176 atoms): 54 to 405 s each on 16 vCPUs (AMD EPYC, Intel Xeon).", "r²SCAN+rVV10 levels of a slab (176 atoms): 249 s on 16 vCPUs (AMD EPYC)."]}